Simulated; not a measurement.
{"formula": "Na2Ga2GeO6", "space_group": "C2/m", "property": "point defect", "of": {"defect": "Mg on Na's site"}, "method": {"name": "r²SCAN supercell at one k-point, searched from several starting structures in PBEsol, corrected for its size, and set against HSE06's band edges", "program": "VASP 6.6.1, with our DFT code for the band edges and the permittivity, and pydefect 0.10.1 for the correction"}, "notes": ["Charges from +1 to −1 were calculated, in a supercell of 88 atoms whose images lie 10.1 Å apart. There, at one mean-value k-point, away from Γ, VASP relaxed eleven defect structures with PBEsol, and then, with r²SCAN, the best at each charge that the defect held. A relaxation stops, often at its first step in the second functional, once it is predicted to gain under 4 meV more in the first or 8 meV in the second, and that gain is counted. One that runs out of steps may have up to 50 meV left. The size correction (after Kumagai and Oba) uses a static permittivity of 5.2 to 11.1 by axis.", "The remaining notes are on the crystal's structure and ground state.", "The gap in r²SCAN is typically 20 to 30% too narrow, by our tests."], "caution": "Some of these results are doubtful; see the notes after them.", "structure": {"cell": {"a": 5.074, "b": 8.725, "c": 5.719, "beta": 107.57}, "sites": [["Na", "4g", 0, 0.1696, 0], ["Ga", "4h", 0, 0.3344, 0.5], ["Ge", "2c", 0, 0, 0.5], ["O", "4i", 0.254, 0, 0.3145], ["O", "8j", 0.222, 0.1626, 0.6887]], "relaxed_in": "r²SCAN", "starting_structure": "a calculated one from the Alexandria database"}, "values": {"host_band_gap_eV": 5.15, "stable_charges": [1, 0], "further_charges_may_be_stable": true, "transition_levels": [{"charges": "+1/0", "above_valence_band_eV": null, "below_conduction_band_eV": null}], "formation_energy_with_fermi_level_at_valence_band_top_eV": {"+1": -1.96, "0": null, "-1": 8.44}, "formation_energy_with_fermi_level_in_mid_gap_eV": 0.62, "growth_for_these_energies": {"favours_the_defect": "most", "chemical_potentials_from_elements_at_0_K_eV": {"Mg": -3.41, "Na": -1.57}, "in_equilibrium_with": ["the phases into which the crystal would decompose, in its place", "elemental Ge", "solid NaGaO₂ from the Materials Project", "solid NaGaGeO₄ (structure by analogy)", "solid MgGa₂O₄ from OQMD", "solid Na₂GeO₃ from the Materials Project"]}, "unpaired_electrons": {"+1": 0, "0": 1}}, "ground_state": {"method": "r²SCAN", "program": "our DFT code", "energy_above_hull_meV_per_atom": 12, "magnetic_order": "none"}, "notes_on_the_results": {"notes": ["Aligned by the mean electrostatic potential, HSE06's valence-band top lies 0.80 eV below r²SCAN's, and its conduction-band bottom 0.28 eV above r²SCAN's, whose gap is 4.07 eV with the supercell's settings. Unless it is said below, a deep level stays put while those edges move, so its depth changes by that edge's shift.", "It isn't known whether the defect can turn negative.", "At a charge of +1, it has 6 O at 2.22 to 2.27 Å and 2 Na at 3.01 Å, where Na had 6 O at 2.38 to 2.41 Å and 2 Na at 2.90 Å. At a charge of 0 the defect has the localised electron. 33% of its orbital is on one Ge, with 50% in all on six O nearby. The Ge's 6 bonds to O, of 1.90 to 1.96 Å, lengthen by between 0.08 and 0.18 Å.", "These energies put the crystal 12 meV per atom above its competing phases of other formulas, which is within the functional's error, so it is taken as level with them, which narrows the chemical potentials' range or fixes them.", "At a charge of −1 the extra electrons spread widely from each of the search's usual starting structures that settled in PBEsol, whose conduction band lies too low. So four distorted starting structures were relaxed again at a k-point where that band lies 1.20 eV higher. The lowest structure that kept those electrons localised was relaxed in r²SCAN at the usual k-point, and kept them there too.", "These further numbers aren't settled. The distortion that traps the electron costs 1.49 eV, so that its light would peak at 3.54 eV.", "At a charge of 0 the electron is loosely trapped. In our tests such ones came out up to 1.1 eV deeper than in HSE06, so that charge's energy and levels aren't settled.", "These numbers aren't settled, and are only for information. With the Fermi level at the valence-band top, the formation energy came out at 3.07 eV at a charge of 0. A localised carrier's energy is from an orbital of the distorted cell without it, and moves with its band edge from r²SCAN to HSE06. Counted from the valence-band top, the runs put the level (+1/0) at 5.03 eV.", "O₂ is taken as no richer than at 1000 K and 1 bar, and all else is at 0 K. With the Fermi level less than 1.96 eV above the valence-band top its energy is below zero, so it would form until it had pushed the Fermi level back.", "Only the nearest neighbours are listed, so longer bonds may be left out. HSE06 often makes so wide a gap too narrow, by a few tenths of an eV or, in the widest, by over 2 eV, so levels may lie further from one edge or both than is given, and one just inside the true gap may be missed. The edges' error also passes into the formation energies of charged states, and of those with a shallow or localised carrier."], "on_the_method": {"known_error": "Twenty donors' levels were 0.15 eV from measured ones on average, but the seven deeper than 0.1 eV were 0.4 off and the worst 1.4; formation energies were 0.5 eV off for Schottky and Frenkel pairs, nearly all in halides, and a like calculation of neutral oxygen vacancies was 0.8 eV off."}}, "run_times": {"this_property": ["Our DFT code, r²SCAN single point (11 atoms, 84 k-points): 10 s on 4 vCPUs (Intel Xeon).", "Our DFT code, HSE06 single point with band energies (11 atoms, 45 k-points, bands at 3 k-points): 18 s on 16 vCPUs (AMD EPYC).", "Our DFT code, r²SCAN single point with band energies (11 atoms, 180 k-points, bands at 4 k-points): 20 s on 4 vCPUs (Intel Xeon).", "Our DFT code, r²SCAN DFPT Γ-point phonons, permittivity and Born charges with their ground state (11 atoms, 84 k-points, further k-points of its own for the field's response): 32 s on 16 vCPUs (Intel Xeon).", "pydefect, finite-size charge corrections, 14 runs: 2 to 4 s each on 4 vCPUs (Intel Xeon), summing to 41 s.", "Its runs, timed or not, include those on the perfect crystal, and any on an element, but not those behind its hull of competing phases."]}}